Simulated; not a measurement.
{"series": "Core levels after adsorption of Hacac on bare Al₂O₃", "what_changes": "its form and face", "about": "These values are gathered from the members' own records, and the series may have further members that aren't given here. A pair of members is compared in the methods that have both. The methods disagree on it if two put it in opposite orders, each by more than any stated margin, and it's otherwise too close to tell if one is within that margin. Signs are counted likewise. A percentage is null where the mean size is within the margin. Agreement between methods doesn't show that they're right.", "quantities": [{"quantity": "O 1s binding energy from the clean face's vacuum level, in eV", "methods_and_checks": ["Plane-wave PAW DFT in VASP 6.6.1, as the difference of total energies with and without a core hole, corrected on a surface for the hole's periodic images. Each functional takes the same structure, which r²SCAN+rVV10 in our DFT code relaxed, mostly from a learned potential's proposal. Each element's binding energies are tied to one measured line, so the functionals' agreement on their size shows little, and it's their changes between members that test them. The runs have a frozen core, and on our test molecules r²SCAN's 2p shifts of Al, Si, P and S were on average 6 to 7% larger than all-electron PySCF's, by up to 0.6 eV, and some metals' were off by as large a share or more. A small shift whose initial- and final-state parts nearly cancel can be off by a larger one. A member with unlike atoms of an element gives the sort that its note names. Unless the quantity names an element, that atom can be of another element from one member to the next, as the one that binds comes first. Outside metals each face has its own zero, its vacuum level, so a change of binding energy between faces includes that of their potentials, and spectra wouldn't show it as it stands. Members can differ in their site and coverage, and their own records have the known errors."], "members": [{"member": "bare α-Al₂O₃(0001)", "note": "1s of O in Hacac, bonded to C, and to Al of the surface; its own record has a doubt. Its energy was slow to settle, probably as electrons drifted into a level that the hole pulls down, so every functional's value may include some or all of that transfer.", "HSE06": 538.05}, {"member": "bare α-Al₂O₃(1-102)", "note": "1s of O in Hacac, bonded to C, and to Al of the surface", "r²SCAN": 538.28, "HSE06": 538.29, "PBEsol": 538.28}, {"member": "bare amorphous Al₂O₃", "note": "1s of O in Hacac, bonded to H and C, and to Al of the surface", "r²SCAN": 539.27, "HSE06": 539.32, "PBEsol": 539.26}]}, {"quantity": "shift from free Hacac's O bonded to C, in eV", "methods_and_checks": ["Plane-wave PAW DFT in VASP 6.6.1, as the difference of total energies with and without a core hole, corrected on a surface for the hole's periodic images. Each functional takes the same structure, which r²SCAN+rVV10 in our DFT code relaxed, mostly from a learned potential's proposal. Each element's binding energies are tied to one measured line, so the functionals' agreement on their size shows little, and it's their changes between members that test them. The runs have a frozen core, and on our test molecules r²SCAN's 2p shifts of Al, Si, P and S were on average 6 to 7% larger than all-electron PySCF's, by up to 0.6 eV, and some metals' were off by as large a share or more. A small shift whose initial- and final-state parts nearly cancel can be off by a larger one. A member with unlike atoms of an element gives the sort that its note names. Unless the quantity names an element, that atom can be of another element from one member to the next, as the one that binds comes first. Outside metals each face has its own zero, its vacuum level, so a change of binding energy between faces includes that of their potentials, and spectra wouldn't show it as it stands. Members can differ in their site and coverage, and their own records have the known errors."], "members": [{"member": "bare α-Al₂O₃(0001)", "note": "1s of O in Hacac, bonded to C, and to Al of the surface; counted from free Hacac's O bonded to C; its own record has a doubt. Its energy was slow to settle, probably as electrons drifted into a level that the hole pulls down, so every functional's value may include some or all of that transfer.", "HSE06": 0.86, "PBEsol": 0.68}, {"member": "bare α-Al₂O₃(1-102)", "note": "1s of O in Hacac, bonded to C, and to Al of the surface; counted from free Hacac's O bonded to C", "r²SCAN": 1.07, "HSE06": 1.1, "PBEsol": 0.95}, {"member": "bare amorphous Al₂O₃", "note": "1s of O in Hacac, bonded to C, and to Al of the surface; counted from free Hacac's O bonded to C", "r²SCAN": 0.21, "HSE06": 0.19, "PBEsol": 0.12}]}, {"quantity": "shift from free Hacac's O bonded to H and C, in eV", "methods_and_checks": ["Plane-wave PAW DFT in VASP 6.6.1, as the difference of total energies with and without a core hole, corrected on a surface for the hole's periodic images. Each functional takes the same structure, which r²SCAN+rVV10 in our DFT code relaxed, mostly from a learned potential's proposal. Each element's binding energies are tied to one measured line, so the functionals' agreement on their size shows little, and it's their changes between members that test them. The runs have a frozen core, and on our test molecules r²SCAN's 2p shifts of Al, Si, P and S were on average 6 to 7% larger than all-electron PySCF's, by up to 0.6 eV, and some metals' were off by as large a share or more. A small shift whose initial- and final-state parts nearly cancel can be off by a larger one. A member with unlike atoms of an element gives the sort that its note names. Unless the quantity names an element, that atom can be of another element from one member to the next, as the one that binds comes first. Outside metals each face has its own zero, its vacuum level, so a change of binding energy between faces includes that of their potentials, and spectra wouldn't show it as it stands. Members can differ in their site and coverage, and their own records have the known errors."], "members": [{"member": "bare α-Al₂O₃(0001)", "note": "1s of O in Hacac, bonded to H and C, and to Al of the surface; counted from free Hacac's O bonded to H and C", "r²SCAN": 1.56, "HSE06": 1.6, "PBEsol": 1.44}, {"member": "bare α-Al₂O₃(1-102)", "note": "1s of O in Hacac, bonded to H and C, and to Al of the surface; counted from free Hacac's O bonded to H and C", "r²SCAN": 1.27, "HSE06": 1.31, "PBEsol": 1.15}, {"member": "bare amorphous Al₂O₃", "note": "1s of O in Hacac, bonded to H and C, and to Al of the surface; counted from free Hacac's O bonded to H and C", "r²SCAN": 0.59, "HSE06": 0.65, "PBEsol": 0.54}], "agreement": {"margin": 0.1, "all methods": {"on_each_member's_sign": {"agree": 3, "disagree": 0}, "on_each_pair's_order": {"agree": 3, "disagree": 0}}, "HSE06 against r²SCAN": {"on_each_member's_sign": {"agree": 3, "disagree": 0}, "on_each_pair's_order": {"agree": 3, "disagree": 0}, "mean_difference": 0.0467, "mean_absolute_difference_as_percent_of_the_mean_size": 4.1, "mean_absolute_difference_in_changes_between_members_as_percent_of_their_mean_size": 2.1}, "PBEsol against r²SCAN": {"on_each_member's_sign": {"agree": 3, "disagree": 0}, "on_each_pair's_order": {"agree": 3, "disagree": 0}, "mean_difference": -0.0967, "mean_absolute_difference_as_percent_of_the_mean_size": 8.5, "mean_absolute_difference_in_changes_between_members_as_percent_of_their_mean_size": 7.2}}}, {"quantity": "shift from free Hacac's C bonded to 3 H and C, in eV", "methods_and_checks": ["Plane-wave PAW DFT in VASP 6.6.1, as the difference of total energies with and without a core hole, corrected on a surface for the hole's periodic images. Each functional takes the same structure, which r²SCAN+rVV10 in our DFT code relaxed, mostly from a learned potential's proposal. Each element's binding energies are tied to one measured line, so the functionals' agreement on their size shows little, and it's their changes between members that test them. The runs have a frozen core, and on our test molecules r²SCAN's 2p shifts of Al, Si, P and S were on average 6 to 7% larger than all-electron PySCF's, by up to 0.6 eV, and some metals' were off by as large a share or more. A small shift whose initial- and final-state parts nearly cancel can be off by a larger one. A member with unlike atoms of an element gives the sort that its note names. Unless the quantity names an element, that atom can be of another element from one member to the next, as the one that binds comes first. Outside metals each face has its own zero, its vacuum level, so a change of binding energy between faces includes that of their potentials, and spectra wouldn't show it as it stands. Members can differ in their site and coverage, and their own records have the known errors."], "members": [{"member": "bare α-Al₂O₃(0001)", "note": "1s of C in Hacac, bonded to 3 H and C; the mean of 1 at -0.23 and 1 at -0.11 in r²SCAN; counted from free Hacac's C bonded to 3 H and C (the one at 290.88 eV in r²SCAN, 1.50 Å from its heavy neighbour) and free Hacac's C bonded to 3 H and C (the one at 291.21 eV in r²SCAN, 1.49 Å from its heavy neighbour)", "r²SCAN": -0.17, "HSE06": -0.15, "PBEsol": -0.24}, {"member": "bare α-Al₂O₃(1-102)", "note": "1s of C in Hacac, bonded to 3 H and C; counted from free Hacac's C bonded to 3 H and C (the one at 291.21 eV in r²SCAN, 1.49 Å from its heavy neighbour). Of its like atoms that share a line, only the one with the hole gives the shift. They differ in the gas, so a step to another member can include a change of atom.", "r²SCAN": 0.15, "HSE06": 0.17, "PBEsol": 0.06}, {"member": "bare amorphous Al₂O₃", "note": "1s of C in Hacac, bonded to 3 H and C; counted from free Hacac's C bonded to 3 H and C (the one at 290.88 eV in r²SCAN, 1.50 Å from its heavy neighbour). Of its like atoms that share a line, only the one with the hole gives the shift. They differ in the gas, so a step to another member can include a change of atom.", "r²SCAN": -0.03, "HSE06": -0.05, "PBEsol": -0.09}], "agreement": {"margin": 0.1, "all methods": {"on_each_member's_sign": {"agree": 1, "disagree": 0, "too_close_to_tell": 2}, "on_each_pair's_order": {"agree": 2, "disagree": 0, "too_close_to_tell": 1}}, "HSE06 against r²SCAN": {"on_each_member's_sign": {"agree": 2, "disagree": 0, "too_close_to_tell": 1}, "on_each_pair's_order": {"agree": 2, "disagree": 0, "too_close_to_tell": 1}, "mean_difference": 0.00667, "mean_absolute_difference_as_percent_of_the_mean_size": 17.1, "mean_absolute_difference_in_changes_between_members_as_percent_of_their_mean_size": 12.5}, "PBEsol against r²SCAN": {"on_each_member's_sign": {"agree": 1, "disagree": 0, "too_close_to_tell": 2}, "on_each_pair's_order": {"agree": 3, "disagree": 0}, "mean_difference": -0.0733, "mean_absolute_difference_as_percent_of_the_mean_size": 62.9, "mean_absolute_difference_in_changes_between_members_as_percent_of_their_mean_size": 9.4}}}, {"quantity": "shift from free Hacac's C bonded to H and 2 C, in eV", "methods_and_checks": ["Plane-wave PAW DFT in VASP 6.6.1, as the difference of total energies with and without a core hole, corrected on a surface for the hole's periodic images. Each functional takes the same structure, which r²SCAN+rVV10 in our DFT code relaxed, mostly from a learned potential's proposal. Each element's binding energies are tied to one measured line, so the functionals' agreement on their size shows little, and it's their changes between members that test them. The runs have a frozen core, and on our test molecules r²SCAN's 2p shifts of Al, Si, P and S were on average 6 to 7% larger than all-electron PySCF's, by up to 0.6 eV, and some metals' were off by as large a share or more. A small shift whose initial- and final-state parts nearly cancel can be off by a larger one. A member with unlike atoms of an element gives the sort that its note names. Unless the quantity names an element, that atom can be of another element from one member to the next, as the one that binds comes first. Outside metals each face has its own zero, its vacuum level, so a change of binding energy between faces includes that of their potentials, and spectra wouldn't show it as it stands. Members can differ in their site and coverage, and their own records have the known errors."], "members": [{"member": "bare α-Al₂O₃(0001)", "note": "1s of C in Hacac, bonded to H and 2 C; counted from free Hacac's C bonded to H and 2 C; its own record has a doubt. Its energy was slow to settle, probably as electrons drifted into a level that the hole pulls down, so every functional's value may include some or all of that transfer.", "HSE06": 0.57, "PBEsol": 0.37}, {"member": "bare α-Al₂O₃(1-102)", "note": "1s of C in Hacac, bonded to H and 2 C; counted from free Hacac's C bonded to H and 2 C", "r²SCAN": 0.72, "HSE06": 0.77, "PBEsol": 0.61}, {"member": "bare amorphous Al₂O₃", "note": "1s of C in Hacac, bonded to H and 2 C; counted from free Hacac's C bonded to H and 2 C", "r²SCAN": -0.39, "PBEsol": -0.43}]}, {"quantity": "shift from the substrate's own line, of a surface atom that the species has changed, in eV", "methods_and_checks": ["Plane-wave PAW DFT in VASP 6.6.1, as the difference of total energies with and without a core hole, corrected on a surface for the hole's periodic images. Each functional takes the same structure, which r²SCAN+rVV10 in our DFT code relaxed, mostly from a learned potential's proposal. Each element's binding energies are tied to one measured line, so the functionals' agreement on their size shows little, and it's their changes between members that test them. The runs have a frozen core, and on our test molecules r²SCAN's 2p shifts of Al, Si, P and S were on average 6 to 7% larger than all-electron PySCF's, by up to 0.6 eV, and some metals' were off by as large a share or more. A small shift whose initial- and final-state parts nearly cancel can be off by a larger one. A member with unlike atoms of an element gives the sort that its note names. Unless the quantity names an element, that atom can be of another element from one member to the next, as the one that binds comes first. Outside metals each face has its own zero, its vacuum level, so a change of binding energy between faces includes that of their potentials, and spectra wouldn't show it as it stands. Members can differ in their site and coverage, and their own records have the known errors."], "members": [{"member": "bare α-Al₂O₃(0001)", "note": "2p3/2 of surface Al bonded to 3 O, and to O of the species; the mean of 1 at -0.07 and 1 at 0.42 in r²SCAN", "r²SCAN": 0.17, "HSE06": 0.25, "PBEsol": 0.27}, {"member": "bare α-Al₂O₃(1-102)", "note": "2p3/2 of surface Al bonded to 5 O, and to O of the species", "r²SCAN": 0.15, "HSE06": 0.19, "PBEsol": 0.16}, {"member": "bare amorphous Al₂O₃", "note": "1s of surface O bonded to 2 Al, and to C of the species", "r²SCAN": 1.26, "HSE06": 1.32, "PBEsol": 1.29}], "agreement": {"margin": 0.1, "all methods": {"on_each_member's_sign": {"agree": 3, "disagree": 0}, "on_each_pair's_order": {"agree": 2, "disagree": 0, "too_close_to_tell": 1}}, "HSE06 against r²SCAN": {"on_each_member's_sign": {"agree": 3, "disagree": 0}, "on_each_pair's_order": {"agree": 2, "disagree": 0, "too_close_to_tell": 1}, "mean_difference": 0.06, "mean_absolute_difference_as_percent_of_the_mean_size": 11.4, "mean_absolute_difference_in_changes_between_members_as_percent_of_their_mean_size": 3.6}, "PBEsol against r²SCAN": {"on_each_member's_sign": {"agree": 3, "disagree": 0}, "on_each_pair's_order": {"agree": 2, "disagree": 0, "too_close_to_tell": 1}, "mean_difference": 0.0467, "mean_absolute_difference_as_percent_of_the_mean_size": 8.9, "mean_absolute_difference_in_changes_between_members_as_percent_of_their_mean_size": 8.1}}}, {"quantity": "C 1s binding energy from the clean face's vacuum level, in eV", "methods_and_checks": ["Plane-wave PAW DFT in VASP 6.6.1, as the difference of total energies with and without a core hole, corrected on a surface for the hole's periodic images. Each functional takes the same structure, which r²SCAN+rVV10 in our DFT code relaxed, mostly from a learned potential's proposal. Each element's binding energies are tied to one measured line, so the functionals' agreement on their size shows little, and it's their changes between members that test them. The runs have a frozen core, and on our test molecules r²SCAN's 2p shifts of Al, Si, P and S were on average 6 to 7% larger than all-electron PySCF's, by up to 0.6 eV, and some metals' were off by as large a share or more. A small shift whose initial- and final-state parts nearly cancel can be off by a larger one. A member with unlike atoms of an element gives the sort that its note names. Unless the quantity names an element, that atom can be of another element from one member to the next, as the one that binds comes first. Outside metals each face has its own zero, its vacuum level, so a change of binding energy between faces includes that of their potentials, and spectra wouldn't show it as it stands. Members can differ in their site and coverage, and their own records have the known errors."], "members": [{"member": "bare α-Al₂O₃(1-102)", "note": "1s of C in Hacac, bonded to O and 2 C; its own record has a doubt. Its energy was slow to settle, probably as electrons drifted into a level that the hole pulls down, so every functional's value may include some or all of that transfer. Its values, but for PBEsol's, are from a second start, which stops sooner, with less transfer of electrons, and where a transfer is real the first may be the better.", "PBEsol": 293.09}, {"member": "bare amorphous Al₂O₃", "note": "1s of C in Hacac, bonded to 2 C and O, and to O of the surface", "r²SCAN": 294.2, "HSE06": 294.38, "PBEsol": 294.14}]}, {"quantity": "shift from free Hacac's C bonded to O and 2 C, in eV", "methods_and_checks": ["Plane-wave PAW DFT in VASP 6.6.1, as the difference of total energies with and without a core hole, corrected on a surface for the hole's periodic images. Each functional takes the same structure, which r²SCAN+rVV10 in our DFT code relaxed, mostly from a learned potential's proposal. Each element's binding energies are tied to one measured line, so the functionals' agreement on their size shows little, and it's their changes between members that test them. The runs have a frozen core, and on our test molecules r²SCAN's 2p shifts of Al, Si, P and S were on average 6 to 7% larger than all-electron PySCF's, by up to 0.6 eV, and some metals' were off by as large a share or more. A small shift whose initial- and final-state parts nearly cancel can be off by a larger one. A member with unlike atoms of an element gives the sort that its note names. Unless the quantity names an element, that atom can be of another element from one member to the next, as the one that binds comes first. Outside metals each face has its own zero, its vacuum level, so a change of binding energy between faces includes that of their potentials, and spectra wouldn't show it as it stands. Members can differ in their site and coverage, and their own records have the known errors."], "members": [{"member": "bare α-Al₂O₃(1-102)", "note": "1s of C in Hacac, bonded to O and 2 C; counted from free Hacac's C bonded to O and 2 C (the mean of 2 such atoms, at 292.87 eV in r²SCAN); its own record has a doubt. Its energy was slow to settle, probably as electrons drifted into a level that the hole pulls down, so every functional's value may include some or all of that transfer. Its values, but for PBEsol's, are from a second start, which stops sooner, with less transfer of electrons, and where a transfer is real the first may be the better.", "PBEsol": 0.23}, {"member": "bare amorphous Al₂O₃", "note": "1s of C in Hacac, bonded to 2 C and O, and to O of the surface; counted from free Hacac's C bonded to O and 2 C (the one at 292.87 eV in r²SCAN, 1.31, 1.38 and 1.49 Å from its heavy neighbours)", "r²SCAN": 1.33, "HSE06": 1.37, "PBEsol": 1.28}]}]}